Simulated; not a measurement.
{"formula": "TiNi0.75Cu0.25Si", "space_group": "Pnma", "property": "random alloy", "of": {"alloy": "TiNi1-xCuxSi", "x": 0.25}, "method": {"name": "r²SCAN on a special quasirandom cell of 60 atoms, at 0 K and without the entropy of mixing", "program": "The DFT code, and icet 4.0 for the arrangement", "known_error": "We have no test on such alloys, and in our tests on eight alloys of two metals, the mixing energy missed the measured or fitted one by 17 meV per atom on average, and by 48 in Cu–Au."}, "notes": ["Neither end member was found to have moments, and the cell was calculated without spin."], "values": {"mixing_energy_meV_per_atom": 6.9, "interaction_parameter_eV_per_shared_site": 0.111, "formation_energy_eV_per_atom": -0.786, "density_g_per_cm3": 5.73, "volume_Å3_per_atom": 13.12, "volume_above_vegards_law_percent": 0.0}, "structure": {"cell": {"a": 6.136, "b": 3.668, "c": 6.995}, "sites": [["Ti", "4c", 0.0219, 0.25, 0.1818], [{"Ni": 0.75, "Cu": 0.25}, "4c", 0.1429, 0.25, 0.5606], ["Si", "4c", 0.2663, 0.25, 0.8788]], "relaxed_in": "r²SCAN", "starting_structure": "one between the relaxed TiNiSi and TiCuSi, both begun in the structure of TiNiSi, which is a measured one from the Crystallography Open Database"}, "ground_state": {"method": "r²SCAN", "program": "dft", "energy_above_hull_meV_per_atom": 7}, "notes_on_the_results": {"notes": ["The mixing energy takes the end members on the cell's own k-points, and would be 6.9 meV per atom with them on their usual meshes. In our tests on small cells of metals, the k-points left errors of up to 4 meV per atom in the mixing energy.", "The structure is the supercell's average, in TiNiSi's symmetry, and the atoms lie up to 0.05 Å from its sites. A learned potential took the relaxation's first steps, and DFT finished it.", "The formation energy is relative to ω-Ti (lower in r²SCAN than its usual form), ferromagnetic fcc Ni, fcc Cu and diamond Si."]}, "run_times": {"this_property": ["r²SCAN single point, 5 runs (12 atoms): from 9 s (60 k-points, spin-polarised) to 21 s (224 k-points, spin-polarised, light settings) on 4 vCPUs (AMD EPYC), summing to 73 s.", "r²SCAN relaxation (12 atoms, 240 k-points, 6 steps): 10 s on 16 vCPUs (AMD EPYC).", "r²SCAN single point with band energies, 2 runs (12 atoms, 320 k-points): 9 s (bands at 255 k-points) and 18 s (bands at 765 k-points) on 16 vCPUs (AMD EPYC).", "r²SCAN single point with band energies, 2 runs (12 atoms, 320 k-points): 14 s (bands at 20 k-points) and 16 s (bands at 17 k-points) on 4 vCPUs (AMD EPYC).", "The learned potential PET-MAD, first guess at the structure, which DFT may not use (12 atoms): 13 s on 4 vCPUs (AMD EPYC).", "r²SCAN single point, 10 runs (12 atoms): from 9 s (224 k-points, light settings) to 30 s (224 k-points, spin-polarised, light settings) on 4 vCPUs (AMD EPYC), summing to 2.6 min.", "r²SCAN single point, 6 runs: from 9 s (12 atoms, 224 k-points, spin-polarised, light settings) to 2.6 min (60 atoms, 144 k-points) on 16 vCPUs (AMD EPYC), summing to 4.5 min.", "r²SCAN relaxation, 2 runs: 12 s (12 atoms, 240 k-points, 6 steps) and 2.2 min (60 atoms, 60 k-points, 4 steps) on 16 vCPUs (AMD EPYC).", "r²SCAN single point with band energies (12 atoms, 280 k-points, bands at 246 k-points): 11 s on 16 vCPUs (AMD EPYC).", "The learned potential PET-MAD, relaxations of the shaken end members, with the choice of their supercell (60 atoms): 34 s on 4 vCPUs (AMD EPYC).", "icet and the learned potential PET-MAD, search for a special quasirandom structure, and its relaxation to start DFT from (60 atoms): 35 s on 4 vCPUs (AMD EPYC).", "Together these used 2.4 vCPU-hours.", "Its runs, timed or not, include those on its pure end members."]}}